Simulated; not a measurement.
{"formula": "LuCrO4", "space_group": "I4_122", "property": "magnetic ordering temperature, exchange couplings and magnons", "method": {"name": "r²SCAN+U (U = 1 eV on Cr) fit to collinear orders' energies, with a classical Monte Carlo", "program": "The DFT code and UppASD 6.0.2", "known_error": "On oxides and fluorides with a U it was mostly too low, and came within a quarter of the measured ordering temperature for 7 of 9 in our first test but only 1 of 11 in a second, where it gave 0.1 to 2 times the measured one, and it was far too high for a ferromagnetic iodide."}, "notes": ["The couplings are from the energies of collinear orders, with the relaxed crystal held. 13 runs were made, in cells of up to 24 atoms. The k-meshes have 54 to 125 points.", "The Curie–Weiss temperature is much rougher than an ordering temperature, and can have the wrong sign where couplings compete.", "A coupling's neighbours are the number of such pairs that an atom of its first site has, on average.", "With the same couplings, quantum spins S would have mean-field and Curie–Weiss temperatures (S + 1)/S times as large as these classical ones.", "With a U the couplings and magnons may still be too strong. Classical spins order too low, which can hide that in the temperature.", "The remaining notes are on the crystal's structure and ground state.", "r²SCAN+U can choose the wrong magnetic order, or give one to a crystal that really has none.", "With a U, an order of the d orbitals can distort a crystal far more than it really does."], "caution": "The crystal's structure or ground state is in some doubt; see the notes after the results.", "structure": {"cell": {"a": 7.002, "c": 6.172}, "sites": [["Lu", "4a", 0, 0, 0], ["Cr", "4b", 0, 0, 0.5], ["O", "16g", 0.0044, 0.6856, 0.9259]], "relaxed_in": "r²SCAN+U (U = 1 eV on Cr)", "starting_structure": "a measured one from the Crystallography Open Database"}, "values": {"curie_temperature_K": 55, "mean_field_temperature_K": 77, "curie_weiss_temperature_K": 77, "model_keeps_the_order": true, "magnon_bandwidth_meV": 73, "spin_wave_stiffness_meV_Å2": 115, "exchange_stiffness_pJ_per_m": 0.61, "mean_spins_with_what_they_induce_μB": {"Cr": 1.0}, "chief_couplings": [{"pair": "Cr–Cr", "distance_Å": 3.83, "neighbours": 4, "J_meV": 4.0}, {"pair": "Cr–Cr", "distance_Å": 5.8, "neighbours": 4, "J_meV": 0.58}, {"pair": "Cr–Cr", "distance_Å": 5.83, "neighbours": 8, "J_meV": 0.3}, {"pair": "Cr–Cr", "distance_Å": 6.17, "neighbours": 2, "J_meV": -0.46}]}, "measured": ["The measured magnetic order is antiferromagnetic, down to 1.8 K, by magnetic susceptibility (Tezuka et al., Journal of Materials Chemistry, 2002).", "The measured Néel temperature is 9.1 K, by magnetic susceptibility (Tezuka et al., Journal of Materials Chemistry, 2002).", "A real order can be non-collinear, or repeat over a longer distance than any of the few arrangements that are calculated."], "ground_state": {"method": "r²SCAN+U", "program": "dft", "energy_above_hull_meV_per_atom": 0, "magnetic_order": "ferromagnetic"}, "notes_on_the_results": {"notes": ["They are fitted to E = −Σ J e·e over pairs of unit vectors, so a positive J favours parallel spins. There are 6 couplings, out to 7.0 Å, which take in those of longer bonds. Of the couplings, 1 is too small to tell from none, and taken as none. The fit misses the energies by 0.14 meV per spin, where those energies span 18 meV per spin.", "All of one atom's couplings add up to: Cr +19.8 meV.", "In the model this order is stable against every small turn, so no spiral, canting or other order lies lower.", "The magnons are from linear spin-wave theory without anisotropy. Their stiffness is the geometric mean of three principal values that run from 76 to 140 meV Å².", "The remaining notes are on the crystal's structure and ground state.", "The crystal's structure is within 0.1 Å of space group I4_1/amd.", "The crystal's relaxation began in space group I4_1/amd with 12 atoms in the primitive cell, and didn't keep that symmetry.", "Learned potentials relaxed some other structures of this formula and put them higher, and DFT didn't calculate them, so one may still be lower.", "In our tests on oxides of tetravalent or pentavalent Cr, so narrow a gap in r²SCAN with a U was typically a quarter of HSE06's. So it may be several times too narrow, though the only one that we could set against measurement was too wide."]}, "run_times": {"this_property": ["r²SCAN+U single point, 5 runs (spin-polarised): from 29 s (12 atoms, 5×5×5 k-mesh) to 75 s (24 atoms, 54 k-points) on 4 vCPUs (AMD EPYC), summing to 4.6 min.", "r²SCAN+U single point, 8 runs (24 atoms, spin-polarised): from 24 s (75 k-points) to 42 s (63 k-points) on 16 vCPUs (AMD EPYC), summing to 3.7 min.", "UppASD, classical Heisenberg Monte Carlo temperature scan with the model's ground state and spin waves (2 spins and 18 couplings per cell, supercells of some thousands of spins): 18 s on 16 vCPUs (Intel Xeon).", "Together these used 82 vCPU-minutes."]}}